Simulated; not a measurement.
{"formula": "MgTa2O6", "space_group": "P4_2/mnm", "property": "doping limits", "method": {"name": "r²SCAN supercells of the charged native defects, at one k-point, corrected for their size, and set against HSE06's band edges", "program": "VASP 6.6.1, with our DFT code for the band edges and the permittivity, and pydefect 0.10.1 for the correction", "known_error": "Where two crystals' limits differed by 0.75 eV or more, the one with the lower value had reached the higher measured carrier density in 26 of 26 p-type pairs, mostly against three oxides, and 36 of 47 n-type ones, and in wide gaps the limits can be too hopeful by 0.7 eV or more."}, "notes": ["The limits are from vacancies of Mg, Ta and O; interstitial Mg, Ta and O; the antisites O on Mg, O on Ta, Mg on O, Ta on O, Ta on Mg and Mg on Ta. Net charges are in brackets, with any spin. With its electrons paired, each is taken at its usual charges, or, if it has none, at growing charges of both signs, up to one that is too great for it, and beyond 4 only as far as its ions' full charges lead. Unpaired electrons are tried where one of those states has a level for them. A listed state needn't be the defect's stable one anywhere in the gap, and at a high charge may include carriers that the host traps beside it. The supercell has 90 atoms, and its images lie 10.3 Å apart. There, at one mean-value k-point, away from Γ, VASP relaxed 83 defect structures with PBEsol, and then, with r²SCAN, each defect's best at each charge that it held. A relaxation stops, often at its first step in the second functional, once it is predicted to gain under 4 meV more in the first or 8 meV in the second, and that gain is counted. One that runs out of steps may have up to 50 meV left. The size correction (after Kumagai and Oba) uses a static permittivity of 31 to 32 by axis.", "A limit is the Fermi level at which the first of these native defects costs nothing, and says nothing of whether a dopant dissolves or is shallow.", "The remaining notes are on the crystal's structure and ground state.", "A real form can lie above another if it is made at high pressure or temperature. DFT can also misrank two forms, as r²SCAN puts rutile above anatase, and hcp Co above bcc.", "In a wide-gap oxide of Ti, V, Nb, Ta, Mo or W, the gap in r²SCAN is typically 0 to 15% below the measured edge of absorption, by our tests."], "caution": "Some of these results are doubtful; see the notes after them.", "values": {"host_band_gap_eV": 4.4, "p_type_limit_above_valence_band_eV": 1.76, "n_type_limit_below_conduction_band_eV": 0.18, "growth_for_these_limits": "the best for each doping", "are_only_lower_bounds": true}, "structure": {"cell": {"a": 4.724, "c": 9.191}, "sites": [["Mg", "2a", 0, 0, 0], ["Ta", "4e", 0, 0, 0.3322], ["O", "4f", 0.3106, 0.3106, 0], ["O", "8j", 0.2977, 0.2977, 0.3244]], "relaxed_in": "r²SCAN", "starting_structure": "a measured one from the Crystallography Open Database"}, "ground_state": {"method": "r²SCAN", "program": "our DFT code", "energy_above_hull_meV_per_atom": 6, "magnetic_order": "none"}, "notes_on_the_results": {"notes": ["Aligned by the mean electrostatic potential, HSE06's valence-band top lies 0.72 eV below r²SCAN's, and its conduction-band bottom 0.31 eV above r²SCAN's, whose gap is 3.37 eV with the supercell's settings. These values leave out spin–orbit coupling, which hardly changes the ground state's gap. HSE06 can make a gap this wide too narrow, and both limits too hopeful. In our tests the limits were up to 0.7 eV too hopeful in main-group oxides and nitrides, and the gaps fell shortest in salts, while those of titanates and a tantalate were about right. The chemical potentials are bounded by the crystal's competing phases, calculated in our DFT code with r²SCAN at 0 K, and by O₂ at 1000 K and 1 bar, with free energies from CODATA and the NIST-JANAF tables. Any lower form of its own formula is ignored.", "p-type limit: 1.76 eV, counted from the valence-band top into the gap. With the Fermi level there, Ta on Mg (3+) costs nothing. This is in the growth that favours p-type doping most, with chemical potentials, counted from the elements at 0 K, of −4.99 eV for Mg, −8.31 eV for Ta and −1.10 eV for O, in equilibrium with O₂ gas at 1000 K and 1 bar and solid Mg₄Ta₂O₉ from the Materials Project.", "In that growth, with the Fermi level at the valence-band top, the formation energies, in the order in which the donors would pin it, are −5.28 eV for Ta on Mg (3+), −2.41 eV for interstitial Mg (2+), −5.05 eV for interstitial Ta (5+), −3.91 eV for Mg on O (4+), −6.32 eV for Ta on O (7+), −1.76 eV for the O vacancy (2+), −3.25 eV for Ta on O (6+, spin 1/2), −0.96 eV for Ta on Mg (2+, spin 1/2), −1.88 eV for interstitial Ta (4+, spin 1/2), −0.85 eV for Ta on O (5+), −0.39 eV for Mg on O (3+, spin 1/2), 2.08 eV for Ta on O (4+, spin 1/2), 2.82 eV for Mg on O (2+), 5.18 eV for Ta on O (3+, spin 1), 8.63 eV for Ta on O (2+, spin 1/2), 4.85 eV for O on Mg (+, spin 1/2) and 12.43 eV for Ta on O (+). Ta on Mg (3+) has 6 O at 1.98 to 2.01 Å, where Mg had 6 O at 2.08 to 2.11 Å.", "n-type limit: 0.18 eV, counted from the conduction-band bottom into the gap. With the Fermi level there, Mg on Ta (3−) costs nothing. By HSE06's edges that is too near the edge to tell whether n-type doping is hindered. This is in the growth that favours n-type doping most, with chemical potentials, counted from the elements at 0 K, of −2.30 eV for Mg, −0.11 eV for Ta and −4.28 eV for O, in equilibrium with solid Ta₂O₅ (structure by analogy) and solid Ta₄O₅ (structure by analogy). The limit depends on how stable solid Ta₂O₅ and solid Ta₄O₅ really are, for which only a predicted structure was used.", "In that growth, with the Fermi level at the conduction-band bottom, the formation energies, in the order in which the acceptors would pin it, are −0.53 eV for Mg on Ta (3−), −0.10 eV for the Mg vacancy (2−), 1.53 eV for the Ta vacancy (5−), 4.72 eV for O on Ta (7−), 6.61 eV for O on Ta (6−, spin 1/2), 4.54 eV for O on Mg (4−), 4.63 eV for the Ta vacancy (4−, spin 1/2), 2.37 eV for interstitial O (2−), 3.65 eV for Ta on O (3−), 7.06 eV for O on Ta (5−), 5.39 eV for O on Mg (3−, spin 1/2), 3.82 eV for Ta on O (2−, spin 1/2), 9.14 eV for O on Ta (4−, spin 1/2), 5.15 eV for Mg on O (2−), 6.47 eV for O on Mg (2−), 12.04 eV for O on Ta (3−), 4.21 eV for interstitial O (−, spin 1/2), 4.35 eV for Ta on O (−, spin 1), 5.20 eV for Mg on O (−, spin 1/2), 14.46 eV for O on Ta (2−, spin 1/2), 8.93 eV for O on Mg (−, spin 1/2) and 17.95 eV for O on Ta (−). Mg on Ta (3−) has 6 O at 2.04 to 2.11 Å, where Ta had 6 O at 1.99 Å.", "O on Mg (2+) and O on Ta (+) are left out, since each doesn't hold that charge here, and takes electrons from the valence band or from distant atoms. Mg on O (4−) and Mg on O (3−) are left out, since each doesn't hold that charge here, and gives electrons to the conduction band or to distant atoms. Whether a defect holds a charge was tested only in PBEsol or r²SCAN, so a state that is left out might be held with the Fermi level between r²SCAN's band edge and HSE06's. The n-type limit lies beyond r²SCAN's own band edge, so such a state could pin the Fermi level sooner. A hole or an electron in a wide orbital that is made of a band's own states is taken to move with that band's edge from r²SCAN to HSE06. The formation energies above include that change, which is 0.31 eV for Ta on Mg (2+, spin 1/2).", "A self-trapped electron in the perfect crystal, which isn't counted here, costs nothing with the Fermi level 0.30 eV below the conduction-band bottom, so by this method it pins the Fermi level there first.", "The remaining notes are on the crystal's structure and ground state.", "The crystal lies 6 meV per atom above another structure of this formula, one built by analogy with a form of CdTa₂O₆, in space group Pbcn."]}, "run_times": {"this_property": ["Our DFT code, r²SCAN single point (18 atoms, 75 k-points): 5 s on 4 vCPUs (Intel Xeon 6975P-C).", "Our DFT code, HSE06 single point with band energies (18 atoms, 32 k-points, bands at 1 k-point): 23 s on 16 vCPUs (AMD EPYC).", "Our DFT code, r²SCAN single point with band energies (18 atoms, 108 k-points, bands at 4 k-points): 11 s on 4 vCPUs (AMD EPYC).", "Our DFT code, r²SCAN DFPT Γ-point phonons, permittivity and Born charges with their ground state (18 atoms, 75 k-points, further k-points of its own for the field's response): 22 s on 16 vCPUs (AMD EPYC).", "pydefect, finite-size charge corrections, 126 runs: 2 to 4 s each on 4 vCPUs, summing to 5.0 min.", "Its runs, timed or not, include those on the perfect crystal, and any on an element, but not those behind its hull of competing phases."]}}